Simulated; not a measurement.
{"formula": "SrAg2HfF8", "space_group": "Pmmm", "property": "elastic stiffness", "method": {"name": "r²SCAN, from the stresses under strains of about 1% with the atoms relaxed, at 0 K", "program": "dft", "known_error": "In our tests of r²SCAN on semiconductors and insulators without moments, the bulk modulus was typically 6% from the measured one (167 crystals), and the shear modulus 4%, mostly too high (57)."}, "notes": ["The constants are the independent ones, in Voigt's notation, with x along a and y in the plane of a and b.", "The first three moduli are a polycrystal's, as Hill's means of Reuss's and Voigt's bounds, and they give the sound speeds and the Debye temperature. The hydrostatic bulk modulus is a single crystal's, in the limit of zero pressure. The minimum conductivity is Cahill's estimate of what vibrations alone would carry in the same solid fully disordered, at high temperature, and isn't the crystal's.", "An elastically stable crystal can still have unstable vibrations.", "The values leave out spin–orbit coupling.", "The remaining notes are on the crystal's structure and ground state.", "r²SCAN puts Cu's and Ag's filled d levels too high, so such a compound's gap is typically 1 to 2 eV too narrow, and can close."], "structure": {"cell": {"a": 3.805, "b": 5.875, "c": 7.804}, "sites": [["Ag", "2q", 0, 0, 0.2442], ["Sr", "1f", 0.5, 0.5, 0], ["Hf", "1h", 0.5, 0.5, 0.5], ["F", "2m", 0, 0.251, 0], ["F", "2n", 0, 0.3059, 0.5], ["F", "4v", 0.5, 0.2862, 0.2919]], "relaxed_in": "r²SCAN", "starting_structure": "a calculated one from the Alexandria database"}, "values": {"bulk_modulus_GPa": 73.5, "shear_modulus_GPa": 23.4, "young_modulus_GPa": 63.4, "poisson_ratio": 0.36, "elastically_stable": true, "elastic_constants_GPa": {"C11": 138, "C12": 51.7, "C13": 56.3, "C22": 104, "C23": 47.0, "C33": 117, "C44": 15.9, "C55": 28.3, "C66": 13.6}, "density_g_per_cm3": 6.03, "hydrostatic_bulk_modulus_GPa": 72.8, "bulk_modulus_bounds_GPa": [72.8, 74.3], "shear_modulus_bounds_GPa": [21.6, 25.1], "universal_anisotropy_index": 0.84, "bulk_over_shear_modulus": 3.15, "young_moduli_along_x_y_z_GPa": [101, 77.6, 85.6], "linear_compressibilities_along_x_y_z_per_TPa": [3.12, 5.94, 4.68], "longitudinal_sound_speed_km_per_s": 4.17, "transverse_sound_speed_km_per_s": 1.97, "mean_sound_speed_km_per_s": 2.21, "debye_temperature_K": 270, "minimum_lattice_thermal_conductivity_W_per_m_K": 0.76}, "ground_state": {"method": "r²SCAN", "program": "dft", "energy_above_hull_meV_per_atom": 74, "magnetic_order": "none"}, "run_times": {"this_property": ["r²SCAN relaxation in a fixed cell for the elastic constants, 6 runs (12 atoms, 108 k-points): from 6 s to 16 s (both of those: 4 steps) on 16 vCPUs, summing to 71 s.", "r²SCAN relaxation in a fixed cell for the elastic constants (12 atoms, 108 k-points, 2 steps): 10 s on 4 vCPUs (AMD EPYC).", "Together these used 20 vCPU-minutes."]}}